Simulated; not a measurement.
{"formula": "CdBr2", "space_group": "R-3m", "property": "band gap under pressure", "method": {"name": "r²SCAN+rVV10, from cells of slightly less and more volume with the shape and atoms relaxed, at 0 K", "program": "dft", "known_error": "In our tests of r²SCAN on nine mostly stiff crystals without moments, the gap's dE/d ln V was on average 1.0 eV from the measured one and its dE/dP 7 meV per GPa, though a soft crystal's error per GPa can be many times that."}, "notes": ["Its molecules, chains or layers are only weakly bound to one another, so the modulus, and any slope per GPa, is rough.", "The remaining notes are on the crystal's structure and ground state.", "The gap of a halide in r²SCAN+rVV10 is typically 25 to 35% too narrow, by our tests."], "caution": "Some of these results are doubtful; see the notes after them.", "values": {"gap_slope_with_pressure_meV_per_GPa": 3.6, "gap_slope_with_log_volume_eV": -0.07, "least_direct_gap_slope_with_log_volume_eV": -0.07, "hydrostatic_bulk_modulus_GPa": 19.3}, "structure": {"cell": {"a": 3.98, "c": 37.706}, "sites": [["Cd", "3a", 0, 0, 0], ["Cd", "3b", 0, 0, 0.5], ["Br", "6c", 0, 0, 0.1251], ["Br", "6c", 0, 0, 0.2918]], "relaxed_in": "r²SCAN+rVV10", "starting_structure": "a calculated one from the Open Quantum Materials Database"}, "ground_state": {"method": "r²SCAN+rVV10", "program": "dft", "energy_above_hull_meV_per_atom": 0, "band_gap_eV": 3.45, "magnetic_order": "none"}, "notes_on_the_results": {"notes": ["With 2% less and more volume (steps of 0.02 in ln V), and the shape and atoms relaxed, the pressure changes by +0.43 and −0.35 GPa, which is a bulk modulus of 19.3 GPa. Each 1% of volume changes a by 0.16% and c by 0.67%.", "The r²SCAN+rVV10 gap changes by +3 meV when squeezed and by 0 meV when stretched, so dE/d ln V is −0.07 eV and dE/dP is 3.6 meV per GPa. The two sides differ, so that slope is rough.", "The gap stays direct, so the least direct gap has nearly the same slope.", "A slope of under 1 eV in the volume is within the method's error, so even its sign is unsure."]}, "run_times": {"this_property": ["r²SCAN+rVV10 relaxation in a fixed cell, 5 runs (6 atoms, 256 k-points): from 3 s (1 step) to 7 s (2 steps) on 16 vCPUs (AMD EPYC), summing to 26 s.", "r²SCAN+rVV10 single point with band energies, 3 runs (6 atoms, 64 k-points, bands at 34 k-points): 7 to 8 s each on 4 vCPUs (AMD EPYC), summing to 22 s.", "Together these used 8.4 vCPU-minutes."]}}